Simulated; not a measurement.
{"formula": "BaHgSe2", "space_group": "Pmc2_1", "property": "formation and cohesive energy", "units": {"formation energy": "eV per atom", "cohesive energy": "eV per atom"}, "notes": ["The measured volume is a single paper's, mostly at room temperature, and other papers' can differ from it by 1 or 2%.", "These energies are for 0 K, without zero-point motion, and without spin–orbit coupling unless their method names it.", "The starting structure is a measured one from the Crystallography Open Database, with 16 atoms in the primitive cell.", "A method without structure_from relaxed the crystal itself. Its time sums all of its runs on this crystal, with any search of magnetic orders. A method with structure_from starts from that ground state, whose runs its time leaves out, and so does one with relaxed_again_from, which then relaxes the crystal by its own method. Runs on elements and free atoms, which many crystals share, are mostly left out too. Machines differ, so like runs' times can differ severalfold. K-points are counted before symmetry."], "calculated": {"the local density approximation": [{"method": "LDA", "program": "our DFT code", "notes": ["Its PAW files were made for PBE, and in tests two programs' LDA formation energies typically differed by 0.01 eV per atom, and by 0.02 in oxides."], "values": {"formation energy": -1.177}, "volume_above_measured_percent": -5.4, "vCPU_hours": 0.32, "longest_run": "Our DFT code, LDA single point (16 atoms, 24 k-points, spin-polarised): 52 s on 4 vCPUs (Intel Xeon)"}], "GGAs": [{"method": "AM05", "program": "VASP 6.6.1", "values": {"formation energy": -1.169}, "volume_above_measured_percent": 0.4}, {"method": "BLYP", "program": "our DFT code", "values": {"formation energy": -1.135}, "volume_above_measured_percent": 13.5, "vCPU_hours": 0.42, "longest_run": "Our DFT code, BLYP single point with band energies (16 atoms, 40 k-points, bands at 17 k-points): 78 s on 4 vCPUs (Intel Xeon)"}, {"method": "PBE", "program": "VASP 6.6.1", "values": {"formation energy": -1.175}, "volume_above_measured_percent": 5.3, "notes_on_the_results": {"notes": ["Its formation energy is from bcc Ba (space group Im-3m), simple cubic Hg (space group Pm-3m, not its usual form) and trigonal Se (space group P3_121)."]}}, {"method": "PBE", "program": "our DFT code", "values": {"formation energy": -1.175}, "volume_above_measured_percent": 5.3, "vCPU_hours": 0.38, "longest_run": "Our DFT code, PBE single point with band energies (16 atoms, 40 k-points, bands at 17 k-points): 56 s on 4 vCPUs (AMD EPYC)"}, {"method": "PBEsol", "program": "our DFT code", "values": {"formation energy": -1.174}, "volume_above_measured_percent": -1.7, "vCPU_hours": 0.37, "longest_run": "Our DFT code, PBEsol single point with band energies (16 atoms, 60 k-points, bands at 16 k-points): 81 s on 4 vCPUs (Intel Xeon)"}, {"method": "PBEsol", "program": "VASP 6.6.1", "values": {"formation energy": -1.171}, "volume_above_measured_percent": -1.6}, {"method": "revPBE", "program": "our DFT code", "values": {"formation energy": -1.096}, "volume_above_measured_percent": 9.8, "vCPU_hours": 0.36, "longest_run": "Our DFT code, revPBE single point with band energies (16 atoms, 40 k-points, bands at 14 k-points): 56 s on 4 vCPUs (AMD EPYC)"}, {"method": "RPBE", "program": "our DFT code", "values": {"formation energy": -1.07}, "volume_above_measured_percent": 11.5, "vCPU_hours": 0.29, "longest_run": "Our DFT code, RPBE single point (16 atoms, 24 k-points, spin-polarised): 56 s on 4 vCPUs (Intel Xeon)"}], "GGAs with dispersion forces": [{"method": "BEEF-vdW", "program": "VASP 6.6.1", "values": {"formation energy": -1.15}, "volume_above_measured_percent": 8.2, "notes_on_the_results": {"notes": ["Its formation energy is from bcc Ba (space group Im-3m), fcc Hg (space group Fm-3m, not its usual form; BEEF-vdW hardly binds mercury, so this is a much expanded insulator, and not the metal) and trigonal Se (space group P3_121)."]}}, {"method": "optB86b-vdW", "program": "VASP 6.6.1", "values": {"formation energy": -1.191}, "volume_above_measured_percent": 0.8}, {"method": "optB88-vdW", "program": "VASP 6.6.1", "values": {"formation energy": -1.21}, "volume_above_measured_percent": 2.9}, {"method": "PBE+D3", "program": "our DFT code", "values": {"formation energy": -1.183}, "volume_above_measured_percent": 0.0, "vCPU_hours": 0.43, "longest_run": "Our DFT code, PBE+D3 single point with band energies (16 atoms, 60 k-points, bands at 16 k-points): 78 s on 4 vCPUs (Intel Xeon)"}, {"method": "rev-vdW-DF2", "program": "VASP 6.6.1", "values": {"formation energy": -1.184}, "volume_above_measured_percent": 1.3}, {"method": "revPBE+D3", "program": "our DFT code", "values": {"formation energy": -1.168}, "volume_above_measured_percent": -0.7, "vCPU_hours": 0.5, "longest_run": "Our DFT code, revPBE+D3 single point with band energies (16 atoms, 60 k-points, bands at 17 k-points): 90 s on 4 vCPUs (Intel Xeon)"}, {"method": "rVV10", "program": "VASP 6.6.1", "values": {"formation energy": -1.157}, "volume_above_measured_percent": 4.8}, {"method": "vdW-DF-cx", "program": "VASP 6.6.1", "values": {"formation energy": -1.184}, "volume_above_measured_percent": -0.9}, {"method": "vdW-DF2", "program": "VASP 6.6.1", "values": {"formation energy": -1.151}, "volume_above_measured_percent": 13.7}, {"method": "vdW-DF3-opt2", "program": "VASP 6.6.1", "values": {"formation energy": -1.181}, "volume_above_measured_percent": 0.5}], "meta-GGAs": [{"method": "LAK", "program": "VASP 6.6.1", "values": {"formation energy": -1.249}, "volume_above_measured_percent": 8.7}, {"method": "MS2", "program": "VASP 6.6.1", "values": {"formation energy": -1.258}, "volume_above_measured_percent": 1.6}, {"method": "revTPSS", "program": "VASP 6.6.1", "notes": ["In our tests this functional took one or more elements, which it isn't run on, to energies that seem too low by over 0.1 eV per atom. A compound could do the same."], "values": {"formation energy": -1.235}, "volume_above_measured_percent": 2.0}, {"method": "r²SCAN", "program": "our DFT code", "values": {"formation energy": -1.366, "cohesive energy": 3.25}, "volume_above_measured_percent": 3.4, "vCPU_hours": 0.35, "longest_run": "Our DFT code, r²SCAN single point with band energies (16 atoms, 24 k-points, bands at 7 k-points): 54 s on 4 vCPUs (Intel Xeon)"}, {"method": "r²SCAN", "program": "VASP 6.6.1", "values": {"formation energy": -1.365, "cohesive energy": 3.25}, "volume_above_measured_percent": 3.4}, {"method": "r²SCAN", "program": "ABINIT 10.8.3", "values": {"formation energy": -1.343}, "volume_above_measured_percent": 4.1}, {"method": "r²SCAN+D3", "program": "our DFT code", "values": {"formation energy": -1.374}, "volume_above_measured_percent": 1.1, "vCPU_hours": 0.41, "longest_run": "Our DFT code, r²SCAN+D3 single point (16 atoms, 80 k-points): 70 s on 4 vCPUs (Intel Xeon)"}, {"method": "r²SCAN+D4", "program": "our DFT code", "values": {"formation energy": -1.363}, "volume_above_measured_percent": 2.2, "vCPU_hours": 0.4, "longest_run": "Our DFT code, r²SCAN+D4 single point with band energies (16 atoms, 24 k-points, bands at 7 k-points): 59 s on 4 vCPUs (Intel Xeon)"}, {"method": "r²SCAN+rVV10", "program": "our DFT code", "values": {"formation energy": -1.364, "cohesive energy": 3.46}, "volume_above_measured_percent": 0.8, "vCPU_hours": 0.47, "longest_run": "Our DFT code, r²SCAN+rVV10 single point with band energies (16 atoms, 24 k-points, bands at 7 k-points): 46 s on 4 vCPUs (Intel Xeon)"}, {"method": "r²SCAN-L", "program": "VASP 6.6.1", "notes": ["In our tests this functional took one or more elements, which it isn't run on, to energies that seem too low by over 0.1 eV per atom. A compound could do the same."], "values": {"formation energy": -1.291}, "volume_above_measured_percent": 3.2}, {"method": "SCAN", "program": "VASP 6.6.1", "values": {"formation energy": -1.328}, "volume_above_measured_percent": 2.6}, {"method": "r²SCAN+rVV10, corrected for spin–orbit coupling", "program": "our DFT code", "structure_from": "r²SCAN+rVV10", "spin_orbit_shift_from": {"formation energy": "r²SCAN+rVV10+SOC in our DFT code"}, "values": {"formation energy": -1.37}, "vCPU_hours": 0.4, "longest_run": "Our DFT code, r²SCAN+rVV10+SOC single point with band energies (16 atoms, 12 k-points, bands at 12 k-points): 89 s on 16 vCPUs (Intel Xeon)"}, {"method": "r²SCAN, corrected for spin–orbit coupling", "program": "our DFT code", "structure_from": "r²SCAN", "spin_orbit_shift_from": {"formation energy": "r²SCAN+SOC in our DFT code"}, "values": {"formation energy": -1.373}, "vCPU_hours": 0.11, "longest_run": "Our DFT code, r²SCAN+SOC single point with band energies (16 atoms, 12 k-points, bands at 12 k-points): 24 s on 16 vCPUs (AMD EPYC)"}], "hybrid functionals": [{"method": "B3LYP", "program": "our DFT code", "values": {"formation energy": -1.311}, "volume_above_measured_percent": 10.3, "vCPU_hours": 1.4, "longest_run": "Our DFT code, r²SCAN single point (16 atoms, 96 k-points): 2.0 min on 4 vCPUs (Intel Xeon)"}, {"method": "HSE06", "program": "our DFT code", "values": {"formation energy": -1.335}, "volume_above_measured_percent": 3.6, "vCPU_hours": 1.2, "longest_run": "Our DFT code, HSE06 relaxation (16 atoms, 18 k-points, 6 steps): 76 s on 16 vCPUs (AMD EPYC)"}, {"method": "HSE06", "program": "VASP 6.6.1", "values": {"formation energy": -1.337}, "volume_above_measured_percent": 3.3}, {"method": "HSE06+D3", "program": "our DFT code", "values": {"formation energy": -1.378}, "volume_above_measured_percent": -3.1, "vCPU_hours": 1.2, "longest_run": "Our DFT code, HSE06+D3 relaxation (16 atoms, 18 k-points, 7 steps): 91 s on 16 vCPUs (AMD EPYC)"}, {"method": "HSEsol", "program": "our DFT code", "values": {"formation energy": -1.346}, "volume_above_measured_percent": -1.0, "vCPU_hours": 8.0, "longest_run": "Our DFT code, HSEsol relaxation (16 atoms, 18 k-points, 5 steps): 25 min on 16 vCPUs (Intel Xeon)"}, {"method": "PBE0", "program": "our DFT code", "values": {"formation energy": -1.354}, "volume_above_measured_percent": 3.5, "vCPU_hours": 1.5, "longest_run": "Our DFT code, PBE0 relaxation (16 atoms, 18 k-points, 6 steps): 2.4 min on 16 vCPUs (Intel Xeon)"}, {"method": "r²SCAN0", "program": "our DFT code", "values": {"formation energy": -1.473}, "volume_above_measured_percent": 2.7, "vCPU_hours": 2.4, "longest_run": "Our DFT code, r²SCAN0 relaxation (16 atoms, 18 k-points, 6 steps): 3.6 min on 16 vCPUs (Intel Xeon)"}, {"method": "r²SCANh", "program": "our DFT code", "values": {"formation energy": -1.409}, "volume_above_measured_percent": 3.1, "vCPU_hours": 1.1, "longest_run": "Our DFT code, r²SCANh relaxation (16 atoms, 18 k-points, 6 steps): 93 s on 16 vCPUs (AMD EPYC)"}, {"method": "HSE06, corrected for spin–orbit coupling", "program": "our DFT code", "structure_from": "HSE06", "spin_orbit_shift_from": {"formation energy": "r²SCAN+SOC in our DFT code"}, "values": {"formation energy": -1.342}, "vCPU_hours": 1.4, "longest_run": "Our DFT code, HSE06+SOC single point with band energies (16 atoms, 8 k-points, bands at 2 k-points): 2.4 min on 32 vCPUs (AMD EPYC)"}]}, "without_a_value": [{"methods": ["OFR2 in VASP"], "why": "Our set-up doesn't run it."}], "notes_on_the_results": {"notes_on_several_methods": [{"methods": ["RPBE", "vdW-DF2", "LAK", "r²SCAN-L"], "note": "Its formation energy is from bcc Ba (space group Im-3m), fcc Hg (space group Fm-3m, not its usual form) and trigonal Se (space group P3_121)."}]}}